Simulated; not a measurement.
{"formula": "Fe2Rh3Cu", "space_group": "P4/mmm", "property": "relaxed structure and formation energy", "method": {"name": "r²SCAN", "program": "dft", "known_error": "On magnetic metals in our tests, it missed measured formation enthalpies by 0.08 eV per atom and volumes by 2% on average. Its competing phases and elements may have used any of our builds. Put on one zero, their energies agreed within 0.13 meV per atom in nine of ten, but about one magnetic run in fifty ended in another state."}, "notes": ["A learned potential took the relaxation's first steps, and DFT finished it. No distortion of lower symmetry was looked for, except any that an order of spins or orbitals brings, so the crystal may be unstable against one.", "The hull is built from a list of measured and predicted phases of these elements, in the same method. Most of those were relaxed by a learned potential and then loosely by DFT, which in a few left the potential's cell as it was.", "In our tests the cohesive energies of 22 transition metals missed by 0.4 eV per atom on average, and a compound carries its elements' errors in proportion.", "The states at the Fermi level are averaged over about 0.1 eV.", "A label such as Rh1 counts that element's sites, in the structure's order.", "The formation energy is relative to ferromagnetic bcc Fe, fcc Rh and fcc Cu.", "r²SCAN puts the magnetic metals Cr, Fe and Co too low in energy beside many of their compounds, so one that has been made can seem unstable, most of all where that element is among its competing phases. In our tests, the formation energies of CoSb, Co₂P, Zr₂Co, HfCo₂, FeGe, FeSi and Cr₃Si lay about 0.1 to 0.2 eV per atom above measured ones, but those of Pt's alloys with Cr or Fe (CrPt₃, FePt, FePt₃ and Fe₃Pt) lay about as far below.", "The calculation leaves out spin–orbit coupling, which is strong on Rh, and can change or remove the moments, and with them the order and any gap.", "r²SCAN can give a metal moments that are too large, or that the real one lacks, and can choose the wrong order."], "caution": "Some of these results are doubtful; see the notes after them.", "values": {"formation_energy_eV_per_atom": -0.176, "energy_above_hull_meV_per_atom": 8, "cohesive_energy_eV_per_atom": 5.1, "band_gap_eV": 0.0, "states_at_fermi_level_per_eV_per_atom": 0.4, "unenhanced_sommerfeld_coefficient_mJ_per_K2_per_mol_of_atoms": 0.94, "density_g_per_cm3": 10.16, "volume_Å3_per_atom": 13.18, "magnetic_order": "ferromagnetic", "kind_of_order_is_decided_in_this_method": true, "net_moment_μB_per_formula_unit": 9.44, "dimensions_of_bonding": 3, "is_polar": false, "nearest_neighbours_Å": {"Fe–Rh": 2.54, "Rh–Cu": 2.58}, "neighbours": {"Fe": "8 Rh (4 at 2.54 and 4 at 2.61 Å), 1 Cu at 2.87 Å and 5 Fe (4 at 3.00 and 1 at 3.05 Å)", "Rh1": "8 Fe at 2.61 Å and 6 Rh (2 at 2.92 and 4 at 3.00 Å)", "Rh2": "4 Fe at 2.54 Å, 4 Cu at 2.58 Å and 6 Rh (1 at 2.92, 1 at 2.94 and 4 at 3.00 Å)", "Cu": "8 Rh at 2.58 Å, 2 Fe at 2.87 Å and 4 Cu at 3.00 Å"}, "lowest_mixture_of_other_formulas": [{"formula": "Fe3Rh4Cu", "space_group": "R-3m", "share_of_atoms": 0.889, "formation_energy_eV_per_atom": -0.207, "structure_is_by_analogy": true}, {"formula": "Cu", "share_of_atoms": 0.056}, {"formula": "Rh", "share_of_atoms": 0.056}], "energy_above_that_mixture_meV_per_atom": 8}, "structure": {"cell": {"a": 2.999, "c": 8.793}, "sites": [["Fe", "2g", 0, 0, 0.1734], ["Rh", "1c", 0.5, 0.5, 0], ["Rh", "2h", 0.5, 0.5, 0.3326], ["Cu", "1b", 0, 0, 0.5]], "relaxed_in": "r²SCAN", "before_relaxation": {"source": "a calculated one from the Alexandria database", "space_group": "P4/mmm", "cell": {"a": 2.707, "c": 10.78}, "sites": [["Fe", "2g", 0, 0, 0.1669], ["Rh", "1c", 0.5, 0.5, 0], ["Rh", "2h", 0.5, 0.5, 0.328], ["Cu", "1b", 0, 0, 0.5]]}}, "notes_on_the_results": {"notes": ["The crystal's relaxation moved far from the starting structure.", "Another structure of this formula, one built by analogy with a form of Ti₂Rh₃Cu, in space group P-3m1, lies 10 meV per atom above the crystal."]}, "run_times": {"relaxation_and_ground_state": ["The learned potential PET-OMat, first guess at the structure, which DFT may not use (6 atoms): 6 s on 4 vCPUs (AMD EPYC).", "r²SCAN single point, 25 runs: from 9 s (6 atoms, 392 k-points, light settings) to 58 s (12 atoms, 200 k-points, spin-polarised, light settings) on 4 vCPUs (Intel Xeon), summing to 9.9 min.", "r²SCAN single point, 2 runs (spin-polarised): 11 s (12 atoms, 512 k-points) and 34 s (24 atoms, 128 k-points, light settings) on 16 vCPUs.", "r²SCAN relaxation, 3 runs (spin-polarised): from 20 s to 44 s (both of those: 12 atoms, 324 k-points, 6 steps) on 16 vCPUs, summing to 85 s.", "r²SCAN relaxation (6 atoms, 432 k-points, spin-polarised, 5 steps): 25 s on 4 vCPUs (Intel Xeon).", "r²SCAN single point with band energies (6 atoms, 1,152 k-points, bands at 247 k-points, spin-polarised): 17 s on 16 vCPUs (Intel Xeon).", "Together these used 81 vCPU-minutes."]}}